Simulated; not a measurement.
{"title": "Ir dissolved in Pd₂Si", "series": ["Guests in Pd₂Si, between the sites", "Guests in Pd₂Si, on the Pd site", "Guests in Pd₂Si, on the Si site", "Ir in silicides, between the sites", "Ir in silicides, on a metal's site", "Ir in silicides, on a non-metal's site"], "method": "Plane-wave PAW DFT in our DFT code, in a neutral periodic cell of the ideal crystal, of fixed size, at 0 K, with no zero-point energy or spin–orbit coupling. The learned potential PET-OMat-S 1.0 proposed starting structures, and gives none of the values. r²SCAN relaxed them with quicker settings: a 2×2×2 k-mesh, a smearing of 0.2 eV, coarser grids, larger cores for a host's late metals, and plane waves that fade out around 390 eV. r²SCAN's energies are single points at those structures, on a 6×6×5 mesh (interpolated from a coarser one) with that cutoff at 570 eV and a search for lower electronic and magnetic states, and are extrapolated from a smearing of 0.1 eV to none. PBEsol, RPBE and optB86b-vdW gave single points on the coarse mesh, with spin only where r²SCAN has moments and with those structures stretched to each one's own lattice, and take r²SCAN's correction for the mesh.", "definitions": "A solution energy is that of putting one guest atom in the crystal, and is positive where that costs energy. The guest comes from face-centred cubic Ir. A removed host atom goes to a reservoir at either of two limits. Each is where the host meets that pure element (face-centred cubic Pd; diamond-cubic Si) or, if that comes first, where the other element's vacancies cost nothing. Each method has its own limits, which are named as in r²SCAN. These are outer bounds, which ignore antisites, the host's other compounds and any that the guest would form. A relaxation volume is by how much the defect would swell the crystal at a fixed shape (which the bulk modulus also assumes), from the cell's pressure. The strain energy is roughly what that swelling would take off the solution energy, and hasn't been taken off. A route's highest saddle includes the making of any vacancy, and so is its activation energy in equilibrium, along its easiest direction. Routes and sites that aren't listed aren't compared, and may be lower.", "known_errors": "These solution energies haven't been checked against measurements. Interstitials' barriers in compounds haven't been checked against measurements. In compounds, activation energies were on average 51% off the measured ones, and 9 of 10 were too high. That misses our mark for the values. In tests, a final mesh 1.6 times as dense moved 9 solution energies by 0.03 eV on average (0.9% of their size, and 0.06 eV at most). Cells of twice the size moved 15 solution energies by 0.05 eV on average (1.4% of their size, and 0.19 eV at most). VASP in our DFT code's place moved 9 solution energies by 0.01 eV on average (0.3% of their size, and 0.03 eV at most).", "doubts": ["Some of these results are doubtful; see the notes after them."], "host": {"name": "Pd₂Si", "structure": "Fe₂P type", "space_group": "P-62m (189)", "r²SCAN lattice constants, Å": [6.468, 6.468, 3.505], "r²SCAN bulk modulus, GPa": 194, "supercell": "108 sites, at least 11.2 Å from their images", "formation energy, eV per atom": {"r²SCAN": -0.69, "PBEsol": -0.76, "RPBE": -0.66, "optB86b-vdW": -0.67}, "r²SCAN mean Bader charges, e": {"Pd": -0.38, "Si": 0.77}, "r²SCAN chemical potentials, in eV from the pure elements'": {"Pd-rich": {"Pd": 0.0, "Si": -2.08}, "Si-rich": {"Pd": -1.04, "Si": 0.0}}}, "sites": {"on the Pd site": {"solution energy, eV": {"against pure Pd": {"r²SCAN": 0.2, "PBEsol": 0.43, "RPBE": 0.24, "optB86b-vdW": 0.32}, "Pd-rich": {"r²SCAN": 0.2, "PBEsol": 0.43, "RPBE": 0.24, "optB86b-vdW": 0.32}, "Si-rich": {"r²SCAN": -0.84, "PBEsol": -0.72, "RPBE": -0.76, "optB86b-vdW": -0.69}}, "agreement": "r²SCAN, PBEsol, RPBE and optB86b-vdW put its value against pure Pd from 0.20 to 0.43 eV, a spread of 115% of r²SCAN's value.", "in r²SCAN": {"guest's nearest atoms' distances, Å": {"Si": [2.35, 2.35, 2.39, 2.39], "Pd": [2.88, 2.88, 2.89, 2.89, 2.89, 2.9, 2.98, 2.99]}, "guest's Bader charge, e": -1.48, "guest's Bader volume, Å³": 19.5, "guest's moment, μB": 0.0, "relaxation volume, Å³": 0.1, "those distances in the perfect crystal, Å": {"Si": [2.41, 2.41, 2.45, 2.45], "Pd": [2.82, 2.82, 2.85, 2.85, 2.85, 2.85, 2.96, 2.96]}, "guest's distance from the site, Å": 0.01, "largest move of a host atom, Å": 0.07, "strain energy of the fixed cell, eV": 0.0, "atoms around the guest (x y z from it, Å)": "Si -1.48 -1.82 0.00; Si -1.48 1.82 0.00; Si 1.66 0.00 1.72; Si 1.66 0.00 -1.72; Pd -2.24 0.01 1.81; Pd -2.23 0.01 -1.81; Pd 0.44 -2.23 1.78; Pd 0.44 -2.23 -1.78; Pd 0.45 2.23 -1.79; Pd 0.46 2.24 1.78; Pd 2.58 1.51 -0.01; Pd 2.58 -1.51 0.00", "each Wyckoff site's energy over the lowest, with the quicker settings, eV": [["3f", 0.0], ["3g", 0.35]]}}, "on the Si site": {"solution energy, eV": {"against pure Si": {"r²SCAN": 2.94, "PBEsol": 3.67, "RPBE": 2.77, "optB86b-vdW": 3.2}, "Pd-rich": {"r²SCAN": 0.86, "PBEsol": 1.38, "RPBE": 0.79, "optB86b-vdW": 1.18}, "Si-rich": {"r²SCAN": 2.94, "PBEsol": 3.67, "RPBE": 2.77, "optB86b-vdW": 3.2}}, "agreement": "r²SCAN, PBEsol, RPBE and optB86b-vdW put its value against pure Si from 2.77 to 3.67 eV, a spread of 31% of r²SCAN's value.", "in r²SCAN": {"guest's nearest atoms' distances, Å": {"Si": [2.46, 2.46], "Pd": [2.56, 2.56, 2.56, 2.9, 2.9, 2.91, 2.91, 2.91, 2.91]}, "guest's Bader charge, e": -0.6, "guest's Bader volume, Å³": 17.9, "guest's moment, μB": 0.0, "relaxation volume, Å³": 11.5, "those distances in the perfect crystal, Å": {"Pd": [2.41, 2.41, 2.41, 2.65, 2.65, 2.65, 2.65, 2.65, 2.65]}, "guest's distance from the site, Å": 0.0, "largest move of a host atom, Å": 1.05, "strain energy of the fixed cell, eV": 0.05, "atoms around the guest (x y z from it, Å)": "Si 0.00 -0.01 2.46; Si 0.00 -0.01 -2.46; Pd 1.64 -1.96 0.00; Pd 0.88 2.40 0.00; Pd -2.52 -0.44 0.00; Pd -1.54 1.72 -1.76; Pd -1.54 1.72 1.76; Pd 2.27 0.48 -1.76; Pd 2.27 0.48 1.76; Pd -0.71 -2.21 1.75; Pd -0.71 -2.21 -1.76", "each Wyckoff site's energy over the lowest, with the quicker settings, eV": [["2c", 0.0], ["1b", 2.1]]}}, "added, as an interstitial": {"solution energy, eV": {"r²SCAN": 0.45, "PBEsol": 0.9, "RPBE": 0.45, "optB86b-vdW": 0.71}, "agreement": "r²SCAN, PBEsol, RPBE and optB86b-vdW put it from 0.45 to 0.90 eV, a spread of 100% of r²SCAN's value.", "in r²SCAN": {"form": "The guest is on a site of Pd, 0.11 Å from its centre. Empty or shared site: Pd (2.9 Å from the guest). An atom of Pd (2.7 Å from the guest) lies off the sites, 2.34 Å from an atom of Si. An atom of Pd (4.5 Å from the guest) lies off the sites, 2.4 Å from an atom of Si.", "guest's nearest atoms' distances, Å": {"Si": [2.32, 2.36, 2.39, 2.4], "Pd": [2.75, 2.82, 2.86, 2.86, 2.87, 2.92, 2.95, 2.98]}, "guest's Bader charge, e": -1.47, "guest's Bader volume, Å³": 19.1, "guest's moment, μB": 0.0, "relaxation volume, Å³": 18.3, "atoms around the guest (x y z from it, Å)": "Si -0.80 2.18 -0.01; Si -0.86 -1.46 1.64; Si -0.68 -1.38 -1.83; Si 2.37 0.40 0.06; Pd 1.81 -0.78 -1.92; Pd 1.72 -1.39 1.74; Pd -1.98 0.83 -1.89; Pd 1.23 1.89 1.76; Pd -2.19 0.67 1.72; Pd 1.01 1.98 -1.90; Pd -2.54 -1.49 -0.18; Pd 0.12 -2.98 -0.07; Pd 0.01 0.01 3.44", "strain energy of the fixed cell, eV": 0.13}}}, "compared": {"Pd-rich": {"lowest of these sites": {"r²SCAN": "Pd site", "PBEsol": "Pd site", "RPBE": "Pd site", "optB86b-vdW": "Pd site"}, "each route's highest saddle over the guest on its lowest site, eV": {"as an interstitial": {"r²SCAN": 2.63, "PBEsol": 2.86, "RPBE": 2.33, "optB86b-vdW": 2.63}, "by Pd vacancies": {"r²SCAN": 2.89, "PBEsol": 3.07, "RPBE": 2.67, "optB86b-vdW": 2.87}}, "lowest of these routes": {"r²SCAN": "as an interstitial", "PBEsol": "as an interstitial", "RPBE": "as an interstitial", "optB86b-vdW": "as an interstitial"}}, "Si-rich": {"lowest of these sites": {"r²SCAN": "Pd site", "PBEsol": "Pd site", "RPBE": "Pd site", "optB86b-vdW": "Pd site"}, "each route's highest saddle over the guest on its lowest site, eV": {"as an interstitial": {"r²SCAN": 3.67, "PBEsol": 4.01, "RPBE": 3.33, "optB86b-vdW": 3.64}, "by Pd vacancies": {"r²SCAN": 1.85, "PBEsol": 1.93, "RPBE": 1.68, "optB86b-vdW": 1.86}}, "lowest of these routes": {"r²SCAN": "by Pd vacancies", "PBEsol": "by Pd vacancies", "RPBE": "by Pd vacancies", "optB86b-vdW": "by Pd vacancies"}}}, "notes_on_the_results": {"doubts": ["The route as an interstitial has doubts, which its own record lists."]}, "run_times": ["r²SCAN relaxation of the perfect supercell, in our DFT code (108 atoms): 83 s on 16 vCPUs (AMD EPYC).", "r²SCAN single points at the full cutoff, on the fine mesh with a search for lower electronic states, and on the coarse mesh, in our DFT code, 8 runs (108 to 109 atoms): 33 to 47 s each on one H100.", "single points in PBEsol, RPBE, optB86b-vdW, in our DFT code, 4 runs (108 to 109 atoms): 12 to 36 s each on one H100.", "relaxations of a reference crystal or molecule in each functional, in our DFT code, 8 runs (1 to 9 atoms): 6 to 138 s each on 8 vCPUs (AMD EPYC, Intel Xeon 6975P-C).", "a search for single sites' forms with the learned potential PET-OMat-S 1.0, which only proposes structures, 2 runs (108 atoms): 126 to 215 s each on 4 vCPUs (AMD EPYC).", "r²SCAN relaxations of one site, in our DFT code, 2 runs (108 atoms): 585 to 2,337 s each on 8 vCPUs (AMD EPYC 9755).", "a search for forms and paths with the learned potential PET-OMat-S 1.0, which only proposes structures, 2 runs (109 atoms): 1,260 to 1,420 s each on 8 vCPUs (AMD EPYC).", "a stretch of the search for the lowest path, which is many r²SCAN relaxations and elastic bands, in our DFT code (109 atoms): 383 s on one H100."]}